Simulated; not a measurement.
{"formula": "Cs2PuO2F4", "space_group": "C2/m", "property": "Bader charges", "method": {"name": "r²SCAN+U (U = 1 eV on Pu), with Bader's analysis of the density", "program": "our DFT code", "known_error": "In our tests on over 100 crystals, our DFT code's and VASP's mean charges of an element differed by 0.01 e in the median, and by about 0.3 e at most, in perchlorates, where our DFT code's match a calculation with all the electrons."}, "notes": ["A Bader charge is not an oxidation state: in a salt it's usually smaller, and in an alloy it also counts how the atoms share the space.", "Our own script averages the atoms' charges, and gives any maximum of the density on a bond between two like atoms of a non-metal or metalloid to those atoms.", "The values leave out spin–orbit coupling.", "The remaining notes are on the crystal's structure and ground state.", "r²SCAN+U can choose the wrong magnetic order, or give one to a crystal that really has none."], "caution": "The crystal's structure or ground state is in some doubt; see the notes after the results.", "structure": {"cell": {"a": 11.016, "b": 6.718, "c": 4.926, "beta": 90.91}, "sites": [["Cs", "4i", 0.3395, 0, 0.7018], ["Pu", "2a", 0, 0, 0], ["O", "4i", 0.1255, 0, 0.2277], ["F", "8j", 0.0927, 0.2424, 0.7831]], "relaxed_in": "r²SCAN+U (U = 1 eV on Pu)", "starting_structure": "a calculated one, made by putting other elements into a structure from the Materials Project or the Crystallography Open Database and relaxing it with the learned potential PET-OMat"}, "values": {"mean_charges_e": {"Cs": 0.93, "Pu": 2.85, "O": -0.83, "F": -0.76}, "mean_basin_volumes_Å3": {"Cs": 34.1, "Pu": 14.3, "O": 16.8, "F": 16.5}}, "ground_state": {"method": "r²SCAN+U", "program": "our DFT code", "energy_above_hull_meV_per_atom": 0, "magnetic_order": "ferromagnetic", "kind_of_order_is_decided_in_this_method": false}, "notes_on_the_results": {"notes": ["The remaining notes are on the crystal's structure and ground state.", "The ground state's moments on plutonium are the spins alone, without the orbital moments that spin–orbit coupling brings. The real moments on plutonium, and their order, may be quite different, or they may vanish.", "The magnetic order is undecided, since the lowest states are too close to rank with confidence."]}, "run_times": {"this_property": ["Our DFT code, r²SCAN+U single point with Bader charges (9 atoms, 192 k-points, spin-polarised): 21 s on 16 vCPUs (Intel Xeon)."]}}